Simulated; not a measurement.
{"formula": "CaCu3Mn4O12", "space_group": "Im-3", "property": "magnetic ground state among collinear orders", "method": {"name": "r²SCAN+U (U = 1.7 eV on Mn)", "program": "dft", "known_error": "On oxides and halides with a U in our tests, it told rightly whether a magnet has a net moment or is an antiferromagnet in 158 of 184, missed measured ordered moments by 0.3 μB on average, and gave an order to 10 of 11 that really have none."}, "notes": ["The moments are spins alone, and a site's is that within a sphere whose radius is about 0.4 of its atom's shortest bond.", "r²SCAN binds monovalent Cu in oxides too weakly against divalent Cu and the metal, by about 0.1 eV for each Cu atom in our test against measurement. So it makes Cu₂O unstable against CuO and Cu, though the real one is stable."], "caution": "Some of these results are doubtful; see the notes after them.", "values": {"magnetic_order": "ferrimagnetic", "kind_of_order_is_decided_in_this_method": true, "net_moment_μB_per_formula_unit": 9.0, "magnetisation_T": 0.56, "site_moments_μB": {"Cu": -0.63, "Mn": 2.58, "O": -0.07}, "list_of_orders": [{"order": "the ground state's order (spins opposed in all of the Cu–Mn pairs at 3.14 Å and none of the Mn–Mn pairs at 3.62 Å)", "energy_meV_per_magnetic_atom": -83}, {"order": "spins opposed in 3/4 of the Cu–Mn pairs at 3.14 Å and half of the Mn–Mn pairs at 3.62 Å", "energy_meV_per_magnetic_atom": -67}, {"order": "spins opposed in 2/3 of the Cu–Mn pairs at 3.14 Å and none of the Mn–Mn pairs at 3.62 Å", "energy_meV_per_magnetic_atom": -64}, {"order": "spins opposed in half of the Cu–Mn pairs at 3.14 Å and all of the Mn–Mn pairs at 3.62 Å", "energy_meV_per_magnetic_atom": -52}, {"order": "parallel spins", "energy_meV_per_magnetic_atom": 0}]}, "structure": {"cell": {"a": 7.2}, "sites": [["Ca", "2a", 0, 0, 0], ["Cu", "6b", 0, 0.5, 0.5], ["Mn", "8c", 0.25, 0.25, 0.25], ["O", "24g", 0, 0.1813, 0.302]], "relaxed_in": "r²SCAN+U (U = 1.7 eV on Mn)", "starting_structure": "a measured one from the Crystallography Open Database"}, "measured": ["The measured magnetic order is ferrimagnetic, from the total magnetisation, on a nearly stoichiometric sample (quoted by Weht and Pickett, arXiv:cond-mat/0011316, 2000).", "A real order can be non-collinear, or repeat over a longer distance than any of the few arrangements that are calculated."], "ground_state": {"method": "r²SCAN+U", "program": "dft", "energy_above_hull_meV_per_atom": 1}, "notes_on_the_results": {"notes": ["By their coarse meshes of k-points, the list's energies can be several meV off.", "Spins are opposed in all of the Cu–Mn pairs at 3.12 Å and in none of the Cu–Cu pairs at 3.60 Å. The pairs that O bridges at over 140° are Mn–O–Mn at 3.60 Å (142°), all parallel.", "This is the lowest state found from 15 collinear starts. The list's distances and energies, per Cu or Mn atom, are from rougher runs with fewer k-points, on the structure relaxed from parallel spins. With the two compared states relaxed and with the full k-points, this state lies 66 meV per Cu or Mn atom below parallel spins. The list leaves out further states, from −61 up.", "The electrons with a U may settle in several states, and this is the lowest that a search found in this cell.", "The crystal has moments on Cu, which has no U, and in our tests on such compounds so narrow a gap in r²SCAN+U was typically a seventh of HSE06's."]}}